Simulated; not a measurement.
{"formula": "AuMo6Te6", "space_group": "C2/m", "property": "relaxed structure and formation energy", "method": {"name": "r²SCAN+rVV10", "program": "our DFT code", "known_error": "On layered crystals in our tests, it missed measured formation enthalpies by 0.08 eV per atom and volumes by 1.9% on average. Its competing phases and elements may have used any of our builds. Put on one zero, their energies agreed within 0.13 meV per atom in nine of ten, but about one magnetic run in fifty ended in another state."}, "notes": ["A learned potential took the relaxation's first steps, and DFT finished it. No distortion of lower symmetry was looked for, except any that an order of spins or orbitals brings, so the crystal may be unstable against one.", "The values with spin–orbit coupling rest on a further run, with no atom moved. All the others leave it out. In our tests on six compounds, our DFT code and VASP differed by 0.01 eV per atom on average in the coupling's effect on the formation energy.", "The hull is built from a list of measured and predicted phases of these elements, in the same method. Most of those were relaxed by a learned potential and then loosely by DFT, which in a few left the potential's cell as it was.", "In our tests the cohesive energies of 22 transition metals missed by 0.4 eV per atom on average, and a compound carries its elements' errors in proportion.", "The states at the Fermi level are averaged over about 0.1 eV.", "A label such as Mo1 counts that element's sites, in the structure's order.", "The formation energy is relative to fcc Au, bcc Mo and trigonal Te."], "values": {"formation_energy_eV_per_atom": -0.209, "energy_above_hull_meV_per_atom": 26, "cohesive_energy_eV_per_atom": 4.43, "band_gap_eV": 0.0, "states_at_fermi_level_per_eV_per_atom": 0.32, "unenhanced_sommerfeld_coefficient_mJ_per_K2_per_mol_of_atoms": 0.74, "density_g_per_cm3": 7.81, "volume_Å3_per_atom": 25.17, "magnetic_order": "none", "formation_energy_with_spin_orbit_eV_per_atom": -0.198, "band_gap_with_spin_orbit_eV": 0.0, "states_at_fermi_level_with_spin_orbit_per_eV_per_atom": 0.33, "dimensions_of_bonding": 2, "is_polar": false, "nearest_neighbours_Å": {"Mo–Mo": 2.63, "Au–Te": 2.72, "Mo–Te": 2.78}, "neighbours": {"Au": "6 Te (2 at 2.72 and 4 at 3.15 Å, the nearest two 180° apart) and 2 Mo at 3.20 Å", "Mo1": "6 Mo at 2.63 to 2.76 Å, 4 Te (1 at 2.81, 2 at 2.86 and 1 at 2.90 Å) and 1 Au at 3.20 Å", "Mo2 and Mo3": "6 Mo at 2.63 to 2.76 Å and 4 Te at 2.78 to 2.90 Å", "Te1": "4 Mo (1 at 2.79, 1 at 2.81 and 2 at 2.85 Å)", "Te2": "1 Au at 2.72 Å and 4 Mo (1 at 2.84 and 3 at 2.90 Å)", "Te3": "4 Mo (1 at 2.78 and 3 at 2.86 Å) and 2 Au at 3.15 Å"}, "lowest_mixture_of_other_formulas": [{"formula": "Mo3Te4", "space_group": "R-3", "share_of_atoms": 0.808, "formation_energy_eV_per_atom": -0.291, "structure_is_from": "the Materials Project"}, {"formula": "Mo", "share_of_atoms": 0.115}, {"formula": "Au", "share_of_atoms": 0.077}], "energy_above_that_mixture_meV_per_atom": 26}, "structure": {"cell": {"a": 17.685, "b": 4.569, "c": 9.4, "beta": 120.5}, "sites": [["Au", "2a", 0, 0, 0], ["Mo", "4i", 0.1508, 0, 0.3809], ["Mo", "4i", 0.288, 0, 0.6867], ["Mo", "4i", 0.311, 0, 0.4306], ["Te", "4i", 0.1203, 0, 0.6464], ["Te", "4i", 0.1734, 0, 0.0961], ["Te", "4i", 0.4622, 0, 0.7413]], "relaxed_in": "r²SCAN+rVV10", "before_relaxation": {"source": "a guess, made by putting other elements into another crystal's structure, and relaxing or resizing it with learned potentials", "space_group": "C2/m", "cell": {"a": 18.12, "b": 4.614, "c": 9.555, "beta": 121.14}, "sites": [["Au", "2a", 0, 0, 0], ["Mo", "4i", 0.1512, 0, 0.386], ["Mo", "4i", 0.2916, 0, 0.6862], ["Mo", "4i", 0.306, 0, 0.4257], ["Te", "4i", 0.1303, 0, 0.6569], ["Te", "4i", 0.1677, 0, 0.097], ["Te", "4i", 0.4581, 0, 0.7242]]}}, "notes_on_the_results": {"notes": ["Through its 6 Te, Au shares faces with 2 Mo, edges with 2 Au and 4 Mo, and corners with 10 Mo. Through its 4 Te, Mo1 shares a face with 1 Au, edges with 4 Mo, and corners with 2 Au and 4 Mo (Mo–Te–Mo 54 to 106°). Through its 4 Te, Mo2 shares edges with 2 Au and 4 Mo, and corners with 4 Mo (Mo–Te–Mo 56 to 104°). Through its 4 Te, Mo3 shares edges with 4 Mo, and corners with 3 Au and 4 Mo (Mo–Te–Mo 54 to 107°).", "The strongest bonds, judged by their lengths, form layers, and the shortest contact between those is Te–Te at 3.71 Å.", "Another structure of this formula, one built by analogy with a form of AgMo₆Te₆, in space group C2, lies 6 meV per atom below the crystal. That structure has a formation energy of −0.215 eV per atom and 25.1 Å³ per atom, and is listed with 13 atoms in its primitive cell. On its own mesh of k-points, that structure's gap is zero in r²SCAN+rVV10.", "No lower state came from starting with parallel spins."]}, "run_times": {"relaxation_and_ground_state": ["The learned potential PET-MAD, first guess at the structure, which DFT may not use (13 atoms): 14 s on 4 vCPUs (AMD EPYC).", "Our DFT code, r²SCAN+rVV10 single point (13 atoms, 36 k-points, spin-polarised): 22 s on 4 vCPUs (Intel Xeon).", "Our DFT code, r²SCAN+rVV10 single point, 3 runs (13 atoms, 108 k-points, light settings): from 8 s to 20 s (spin-polarised) on 16 vCPUs, summing to 40 s.", "Our DFT code, r²SCAN+rVV10 relaxation, 2 runs (13 atoms): 21 s (120 k-points, 7 steps) and 32 s (288 k-points, 6 steps) on 16 vCPUs (AMD EPYC).", "Our DFT code, r²SCAN+rVV10 single point with band energies (13 atoms, 135 k-points, bands at 218 k-points): 20 s on 16 vCPUs (AMD EPYC).", "Our DFT code, r²SCAN+rVV10 single point with density of states (13 atoms, 81 k-points, 648-point k-mesh for the density of states): 21 s on 16 vCPUs (Intel Xeon).", "Our DFT code, r²SCAN+rVV10+SOC single point with density of states (13 atoms, 81 k-points, 648-point k-mesh for the density of states): 78 s on 16 vCPUs (Intel Xeon).", "Together these used 59 vCPU-minutes."]}}